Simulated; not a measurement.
{"formula": "NaAgZnCl4", "space_group": "Imma", "property": "orbital make-up of the electronic states", "method": {"name": "r²SCAN, with Löwdin's projections of the states", "program": "our DFT code", "known_error": "In our tests on 61 crystals, our DFT code and VASP agreed within 0.05 eV on a centre and 1 point on a share nine times in ten, but another choice of orbitals often changes a share by 10 to 60% of itself, and typically moves a centre by 0.1 eV, or by 0.3 for an early metal's d and 0.7 for a metal's p."}, "notes": ["Our DFT code projects the states on free atoms' orbitals, made orthogonal by Löwdin's method, and our own script averages over energy, so counts and shares are approximate.", "A shell's centre is the mean energy of the middle 80% of its filled states, over all its element's atoms, and its marks are the means around their 10% and 90% points. Its count includes its share of the bonds, so a formally empty shell has one too.", "In our tests against measurement (in arXiv:1505.05245 and arXiv:2007.11150), r²SCAN put the d states of Zn and Cd 1.6 to 3.2 eV too high.", "Energies are from the valence-band top, and states are counted down to −12 eV, or −17 for Zn 3d and Cl 3p. A shell may have gaps between its marks, so its centre is a mean and needn't be a level. Weight in a distant band can pull a mark far out, and the centre too.", "The shares of the highest filled and the lowest empty state are means over any states that are degenerate with them. Those within 0.3 eV can differ, since a flatter band nearby can outweigh that state.", "The remaining notes are on the crystal's structure and ground state.", "r²SCAN puts Cu's and Ag's filled d levels too high, so such a compound's gap is typically 1 to 2 eV too narrow, and can close."], "caution": "Some of these results are doubtful; see the notes after them.", "structure": {"cell": {"a": 7.669, "b": 7.771, "c": 10.859}, "sites": [["Na", "4a", 0, 0, 0], ["Ag", "4c", 0.25, 0.25, 0.25], ["Zn", "4e", 0, 0.25, 0.6233], ["Cl", "8h", 0, 0.0085, 0.744], ["Cl", "8i", 0.2435, 0.25, 0.5017]], "relaxed_in": "r²SCAN", "starting_structure": "a calculated one from the Alexandria database"}, "values": {"filled_shells": {"Ag 4d": {"electrons_per_atom": 9.9, "centre_eV": -1.6, "lower_mark_eV": -3.1, "upper_mark_eV": -0.3}, "Zn 3d": {"electrons_per_atom": 10.0, "centre_eV": -5.99, "lower_mark_eV": -6.1, "upper_mark_eV": -4.7}, "Cl 3p": {"electrons_per_atom": 5.7, "centre_eV": -2.53, "lower_mark_eV": -4.5, "upper_mark_eV": -1.0}}, "shares_within_0.3_eV_of_the_valence_band_top_percent": {"Ag 4d": 50, "Cl 3p": 48, "Zn 3d": 1, "the rest": 1}, "shares_within_0.3_eV_of_the_conduction_band_bottom_percent": {"Cl 3p": 6, "Ag 4d": 1, "the rest": 93}, "shares_of_the_highest_filled_state_percent": {"Cl 3p": 50, "Ag 4d": 49, "the rest": 1}, "shares_of_the_lowest_empty_state_percent": {"Cl 3p": 3, "Ag 4d": 1, "the rest": 96}}, "ground_state": {"method": "r²SCAN", "program": "our DFT code", "energy_above_hull_meV_per_atom": 14, "magnetic_order": "none"}, "notes_on_the_results": {"notes": ["The rest of the states lies in shells that aren't named, such as most elements' outer s, or in no orbital, as between the atoms. At the conduction-band bottom it is so large that the named shells are a poor description. Most metals' empty p shells aren't projected on, so their neighbours' counts and shares take in part of that weight."]}, "run_times": {"this_property": ["Our DFT code, r²SCAN single point with density of states (14 atoms, 5×5×5 k-mesh, 10×10×10 k-mesh for the density of states): 25 s on 16 vCPUs (AMD EPYC)."]}}